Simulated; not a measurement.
{"material": "amorphous Sr₀.₇Zr₀.₃O₁.₃ on monolayer WS₂", "family": "amorphous insulators on monolayer channels", "design": {"channel": "WS2", "host": "Sr", "guest": "Zr", "share": 0.3, "nitrogen": 0}, "what": "one periodic stack of amorphous Sr₀.₇Zr₀.₃O₁.₃ and monolayer WS₂, with two interfaces", "formula": "Sr33W12Zr14H8O65S24", "method": "A stack is periodic, with one perfect trigonal prismatic sheet of 12 formula units between the two faces of a film of the insulator. The film was melted and quenched alone by the learned potential PET-MAD, with every mass set to 25 u, and four hydrogens on each face, which extra anions balance (two H₂O in an oxide). Restraints kept it within 21 Å, the anions apart, and each hydrogen on an anion near its face. That potential, with D3's dispersion, laid the sheet on the film and set the stack's height. Then r²SCAN+rVV10 relaxed its atoms for up to about eight steps at Γ, and r²SCAN at one other k-point lined up the sheet and the film's middle by the potentials at their atoms. The insulator's edges are medians over 6 cells of the glass alone, which PET-MAD quenched and r²SCAN relaxed. They are from PBE0 with 1/ε∞ of exact exchange, in one snapshot of PET-MAD's zero-point and 300 K vibrations. The sheet is cut from the 2H crystal, as r²SCAN+rVV10 relaxes that. Its edges are the free sheet's in HSE06, each moved as spin–orbit coupling moves r²SCAN's. The code is our DFT code, but for the crystal, the spin–orbit shifts and the glass's ε∞, which are VASP's.", "check_against_measurements": {"summary": "This method failed its check, against 20 barriers for holes by photoemission on MoS₂ and WS₂ of one or more layers. A change of insulator was 1.31 eV off (root mean square), where 0.5 was allowed and predicting no change gives 1.28. The values were 1.0 eV off, and the worst, one each of TiO₂ and ZnO, 2.5 eV. Three changes of channel on silica were 0.95 eV off, against 0.57. Six conduction edges by internal photoemission were from 0.4 eV too low to 1.4 eV too high. These figures are from before hydrogen was tethered to the anions in the melt. The channel's gap, which the barrier for electrons subtracts, is unchecked, as are the density, the permittivity and the bonds.", "properties": {}}, "caveats": ["The barriers rest on the dipoles of the film's faces, which the potential and the assumed amount of hydrogen set, and the standard errors leave that out. The potential feels no long-range field, and nothing keeps a film unpolarised. So a stack's barriers are for the film's middle, between faces whose own can differ by 2 eV. An insulator that is grown on a sheet may meet it quite differently, and its screening of the sheet's gap isn't included.", "A stack has a gap if r²SCAN gives it over 0.3 eV at its one k-point. The others are averaged in, and the mean is unsound if they are the majority.", "By our own rule, a cell is partly crystallised if its cations' strongest Bragg peak is over half a perfect crystal's. Glassy ones have 0.15 to 0.4 of it, and some lie between.", "The hybrid's gaps of these glasses can miss those of real films by about 2 eV either way. Silica's is 9.9 eV against a measured 8.9 (Afanas'ev and Stesmans, 2000).", "The quick quench leaves defects in some films, such as molecules of water, or silicon with under four anions."], "this_stack": {"electron_barrier_ev": 3.104, "hole_barrier_ev": -0.107, "r2scan_gap_at_one_k_point_ev": 0.983}, "mean_of_all_stacks": {"electron_barrier_ev": 3.346, "hole_barrier_ev": -0.35, "percent_with_a_gap": 86.667}, "partly_crystallised": false, "strongest_bragg_peak_of_the_cations": 0.431, "closest_pair_across_without_hydrogen": {"atoms": "S–O", "angstrom": 2.68}, "hydrogens_on_no_anion": 0, "oxygens_with_two_or_more_hydrogens": 0, "quench_ps": 15.3, "structure_from_learned_potential": {"lattice_angstrom": [[10.97, 0.0, 0.0], [-5.485, 9.5, 0.0], [0.0, 0.0, 25.634]], "sites_fractional": [["W", 0.1826, 0.654, 0.0572], ["S", 0.8481, 0.3185, 0.9963], ["S", 0.8487, 0.3234, 0.1171], ["W", 0.347, 0.986, 0.0587], ["S", 0.016, 0.6553, 0.9959], ["S", 0.0146, 0.6528, 0.1171], ["W", 0.1841, 0.1542, 0.0589], ["S", 0.849, 0.8221, 0.9973], ["S", 0.8482, 0.8186, 0.1195], ["W", 0.3484, 0.4873, 0.058], ["S", 0.0175, 0.1543, 0.9993], ["S", 0.0174, 0.156, 0.1192], ["W", 0.5162, 0.8216, 0.0586], ["S", 0.1826, 0.4869, 0.9964], ["S", 0.1818, 0.4882, 0.119], ["W", 0.5153, 0.3218, 0.0577], ["S", 0.1817, 0.9876, 0.9976], ["S", 0.1812, 0.9861, 0.1197], ["W", 0.6822, 0.6538, 0.0579], ["S", 0.3481, 0.3203, 0.9972], ["S", 0.35, 0.3218, 0.1191], ["W", 0.8495, 0.9866, 0.0598], ["S", 0.5155, 0.6551, 0.9971], ["S", 0.5155, 0.6543, 0.1189], ["W", 0.6832, 0.1529, 0.0581], ["S", 0.351, 0.8231, 0.997], ["S", 0.3476, 0.8198, 0.1191], ["W", 0.848, 0.4877, 0.0566], ["S", 0.5161, 0.1529, 0.9983], ["S", 0.5148, 0.1541, 0.1183], ["W", 0.015, 0.8209, 0.0579], ["S", 0.6811, 0.4872, 0.9961], ["S", 0.6827, 0.4871, 0.1186], ["W", 0.0164, 0.3224, 0.058], ["S", 0.6857, 0.9866, 0.999], ["S", 0.6822, 0.9879, 0.1202], ["O", 0.1467, 0.9126, 0.6489], ["Zr", 0.5669, 0.5561, 0.7763], ["O", 0.1991, 0.4662, 0.5712], ["O", 0.3458, 0.1417, 0.9053], ["Sr", 0.9649, 0.9733, 0.8167], ["Sr", 0.0935, 0.636, 0.3624], ["O", 0.9833, 0.4682, 0.87], ["Sr", 0.6444, 0.831, 0.8677], ["Zr", 0.4195, 0.9768, 0.3111], ["O", 0.2796, 0.9726, 0.2609], ["O", 0.2399, 0.2486, 0.3841], ["O", 0.8991, 0.579, 0.4302], ["O", 0.3612, 0.5168, 0.483], ["O", 0.3834, 0.0989, 0.3556], ["Sr", 0.0972, 0.9714, 0.3335], ["Zr", 0.2005, 0.8708, 0.7974], ["O", 0.1616, 0.862, 0.5433], ["O", 0.8746, 0.8323, 0.6167], ["O", 0.8789, 0.212, 0.2222], ["Zr", 0.0616, 0.2762, 0.3646], ["O", 0.2547, 0.2054, 0.5142], ["Sr", 0.3635, 0.104, 0.4447], ["O", 0.2158, 0.4784, 0.3896], ["O", 0.8842, 0.4856, 0.2318], ["Sr", 0.7022, 0.7953, 0.5468], ["Zr", 0.2316, 0.7982, 0.6814], ["Sr", 0.309, 0.0859, 0.586], ["O", 0.2728, 0.2823, 0.6255], ["Sr", 0.9327, 0.3866, 0.5894], ["O", 0.3493, 0.9507, 0.7399], ["Sr", 0.9364, 0.5047, 0.7112], ["Zr", 0.0115, 0.4158, 0.2613], ["Zr", 0.9767, 0.7289, 0.592], ["O", 0.2175, 0.0584, 0.803], ["O", 0.9878, 0.3043, 0.6735], ["O", 0.1017, 0.6387, 0.6345], ["Sr", 0.6017, 0.0601, 0.608], ["O", 0.7191, 0.2385, 0.533], ["O", 0.9635, 0.9197, 0.2422], ["Sr", 0.3559, 0.259, 0.2895], ["O", 0.3999, 0.8292, 0.6419], ["Zr", 0.4353, 0.0241, 0.8874], ["Sr", 0.2277, 0.5576, 0.8264], ["O", 0.2186, 0.7214, 0.4563], ["O", 0.5276, 0.6026, 0.376], ["O", 0.5879, 0.077, 0.4304], ["Zr", 0.3949, 0.4366, 0.4174], ["O", 0.999, 0.5777, 0.5331], ["Sr", 0.2897, 0.7272, 0.5547], ["O", 0.6141, 0.7632, 0.2623], ["O", 0.8738, 0.7294, 0.5193], ["O", 0.6897, 0.0553, 0.6914], ["O", 0.934, 0.7228, 0.3216], ["O", 0.6017, 0.0168, 0.9024], ["O", 0.536, 0.5018, 0.5643], ["Sr", 0.5858, 0.2098, 0.7397], ["Zr", 0.0483, 0.7409, 0.4756], ["Sr", 0.4698, 0.7946, 0.4294], ["O", 0.4571, 0.4695, 0.2361], ["O", 0.5614, 0.4485, 0.8495], ["Zr", 0.3305, 0.3921, 0.551], ["O", 0.6216, 0.0857, 0.2916], ["Sr", 0.6834, 0.2887, 0.369], ["O", 0.1648, 0.611, 0.2678], ["Sr", 0.791, 0.7232, 0.3993], ["Sr", 0.1046, 0.4647, 0.4746], ["O", 0.0442, 0.7538, 0.748], ["Sr", 0.5822, 0.4458, 0.6509], ["O", 0.938, 0.3695, 0.334], ["O", 0.8888, 0.0428, 0.8909], ["Sr", 0.8251, 0.5612, 0.8345], ["O", 0.763, 0.0165, 0.7946], ["O", 0.3119, 0.8337, 0.8523], ["Sr", 0.371, 0.6, 0.3009], ["O", 0.4118, 0.3347, 0.7612], ["Sr", 0.7199, 0.4596, 0.5079], ["O", 0.2245, 0.6428, 0.7354], ["Sr", 0.0696, 0.7561, 0.2333], ["Sr", 0.9998, 0.0935, 0.6208], ["Sr", 0.2484, 0.1311, 0.7098], ["O", 0.9499, 0.0648, 0.354], ["Sr", 0.7938, 0.0027, 0.2807], ["Sr", 0.2395, 0.4825, 0.6676], ["Sr", 0.0019, 0.0558, 0.468], ["O", 0.7371, 0.901, 0.457], ["O", 0.9453, 0.2356, 0.439], ["O", 0.5588, 0.6329, 0.704], ["Zr", 0.3871, 0.2639, 0.8405], ["O", 0.3627, 0.7971, 0.3464], ["O", 0.6011, 0.3568, 0.2939], ["O", 0.1416, 0.3332, 0.2883], ["O", 0.2247, 0.3229, 0.8512], ["O", 0.7548, 0.7303, 0.8032], ["O", 0.7161, 0.4967, 0.7432], ["O", 0.4969, 0.1916, 0.6501], ["O", 0.0788, 0.9029, 0.4273], ["O", 0.8581, 0.0767, 0.5492], ["O", 0.9852, 0.0532, 0.7209], ["O", 0.5442, 0.9148, 0.527], ["O", 0.5284, 0.3672, 0.4383], ["Sr", 0.8045, 0.204, 0.8599], ["Zr", 0.8625, 0.1493, 0.7314], ["Sr", 0.7191, 0.5909, 0.2641], ["O", 0.8282, 0.5413, 0.6254], ["O", 0.5182, 0.1632, 0.8304], ["Sr", 0.8469, 0.7771, 0.7079], ["Zr", 0.7194, 0.0811, 0.4863], ["O", 0.4693, 0.6577, 0.8085], ["O", 0.0292, 0.7968, 0.8575], ["O", 0.8441, 0.3015, 0.7702], ["Sr", 0.6714, 0.2591, 0.2255], ["Sr", 0.5177, 0.8272, 0.7339], ["H", 0.5901, 0.7438, 0.226], ["H", 0.4171, 0.4764, 0.2037], ["H", 0.9913, 0.974, 0.2105], ["H", 0.9197, 0.1937, 0.1921], ["H", 0.166, 0.2772, 0.881], ["H", 0.9268, 0.0499, 0.9252], ["H", 0.0059, 0.5028, 0.9053], ["H", 0.0664, 0.817, 0.8924]]}, "structure_after_r2scan": {"lattice_angstrom": [[10.97, 0.0, 0.0], [-5.485, 9.5, 0.0], [0.0, 0.0, 25.634]], "sites_fractional": [["W", 0.1898, 0.6469, 0.0588], ["S", 0.8553, 0.3115, 0.997], ["S", 0.8551, 0.3163, 0.1191], ["W", 0.3541, 0.9784, 0.0589], ["S", 0.0233, 0.6477, 0.9972], ["S", 0.0213, 0.6443, 0.1194], ["W", 0.1914, 0.1469, 0.0594], ["S", 0.8559, 0.8145, 0.9982], ["S", 0.8552, 0.8107, 0.1212], ["W", 0.3553, 0.4791, 0.0593], ["S", 0.0239, 0.147, 0.0], ["S", 0.0247, 0.1482, 0.1207], ["W", 0.5237, 0.8147, 0.0595], ["S", 0.1893, 0.4796, 0.9978], ["S", 0.189, 0.4808, 0.1207], ["W", 0.5218, 0.3143, 0.0584], ["S", 0.1878, 0.9794, 0.9978], ["S", 0.1892, 0.9789, 0.1208], ["W", 0.6893, 0.6464, 0.059], ["S", 0.3552, 0.3134, 0.9973], ["S", 0.3567, 0.313, 0.1206], ["W", 0.8557, 0.979, 0.0609], ["S", 0.5222, 0.6471, 0.9979], ["S", 0.5229, 0.647, 0.1202], ["W", 0.6902, 0.1456, 0.0591], ["S", 0.3571, 0.8136, 0.9975], ["S", 0.3553, 0.813, 0.1205], ["W", 0.8545, 0.4796, 0.0577], ["S", 0.5233, 0.1464, 0.9986], ["S", 0.521, 0.1459, 0.1193], ["W", 0.0223, 0.8132, 0.0592], ["S", 0.688, 0.4805, 0.9967], ["S", 0.6895, 0.4797, 0.12], ["W", 0.0224, 0.3145, 0.0594], ["S", 0.6923, 0.9795, 0.9989], ["S", 0.6889, 0.9802, 0.1218], ["O", 0.1365, 0.9126, 0.6508], ["Zr", 0.5636, 0.556, 0.7751], ["O", 0.1968, 0.4689, 0.5678], ["O", 0.3507, 0.1456, 0.909], ["Sr", 0.962, 0.9746, 0.8162], ["Sr", 0.0947, 0.6439, 0.361], ["O", 0.9788, 0.4673, 0.8704], ["Sr", 0.639, 0.8329, 0.8628], ["Zr", 0.4248, 0.9811, 0.3099], ["O", 0.3078, 0.9873, 0.2522], ["O", 0.2444, 0.2575, 0.3778], ["O", 0.8963, 0.5845, 0.428], ["O", 0.3675, 0.5195, 0.4796], ["O", 0.3576, 0.0772, 0.3556], ["Sr", 0.0982, 0.9831, 0.3394], ["Zr", 0.1967, 0.8716, 0.7981], ["O", 0.1515, 0.8612, 0.5439], ["O", 0.8658, 0.8312, 0.6153], ["O", 0.8823, 0.218, 0.2193], ["Zr", 0.0668, 0.2895, 0.3621], ["O", 0.2489, 0.2062, 0.5133], ["Sr", 0.3603, 0.1028, 0.4449], ["O", 0.228, 0.4935, 0.3852], ["O", 0.872, 0.4859, 0.2297], ["Sr", 0.6892, 0.7821, 0.5471], ["Zr", 0.2205, 0.7969, 0.682], ["Sr", 0.2973, 0.0859, 0.5863], ["O", 0.2681, 0.2863, 0.624], ["Sr", 0.9246, 0.3783, 0.5845], ["O", 0.3426, 0.9489, 0.7407], ["Sr", 0.9285, 0.5007, 0.7084], ["Zr", 0.0087, 0.4249, 0.2596], ["Zr", 0.967, 0.7252, 0.5909], ["O", 0.2181, 0.0611, 0.8056], ["O", 0.9754, 0.299, 0.6707], ["O", 0.0946, 0.6385, 0.6338], ["Sr", 0.5871, 0.061, 0.6121], ["O", 0.697, 0.2311, 0.535], ["O", 0.0052, 0.9705, 0.2418], ["Sr", 0.3484, 0.2483, 0.2865], ["O", 0.39, 0.8311, 0.6426], ["Zr", 0.4339, 0.0261, 0.8867], ["Sr", 0.2208, 0.5536, 0.8235], ["O", 0.2168, 0.7325, 0.4543], ["O", 0.5374, 0.6021, 0.3708], ["O", 0.5785, 0.0724, 0.4315], ["Zr", 0.3998, 0.4393, 0.4131], ["O", 0.9959, 0.577, 0.5312], ["Sr", 0.2797, 0.7297, 0.5559], ["O", 0.6234, 0.7621, 0.2597], ["O", 0.8625, 0.7214, 0.5191], ["O", 0.679, 0.0557, 0.6936], ["O", 0.9408, 0.7376, 0.319], ["O", 0.5973, 0.017, 0.9074], ["O", 0.5329, 0.5026, 0.5631], ["Sr", 0.5806, 0.2099, 0.7404], ["Zr", 0.041, 0.742, 0.4753], ["Sr", 0.461, 0.7891, 0.4257], ["O", 0.4609, 0.4621, 0.2343], ["O", 0.5633, 0.4521, 0.85], ["Zr", 0.3279, 0.3942, 0.5484], ["O", 0.6314, 0.0882, 0.2959], ["Sr", 0.6947, 0.2862, 0.3725], ["O", 0.1616, 0.6194, 0.2635], ["Sr", 0.7932, 0.7377, 0.4016], ["Sr", 0.1171, 0.4785, 0.4721], ["O", 0.0388, 0.7512, 0.7497], ["Sr", 0.5749, 0.4452, 0.6498], ["O", 0.9409, 0.383, 0.3326], ["O", 0.8834, 0.0417, 0.8918], ["Sr", 0.8274, 0.5654, 0.8305], ["O", 0.7588, 0.0186, 0.7954], ["O", 0.3095, 0.8345, 0.8529], ["Sr", 0.3678, 0.6003, 0.2973], ["O", 0.4089, 0.3351, 0.7638], ["Sr", 0.7125, 0.457, 0.5062], ["O", 0.2186, 0.6401, 0.7339], ["Sr", 0.069, 0.7736, 0.2355], ["Sr", 0.9925, 0.0927, 0.6198], ["Sr", 0.2463, 0.1339, 0.7102], ["O", 0.9502, 0.0766, 0.3534], ["Sr", 0.8009, 0.0053, 0.2789], ["Sr", 0.2281, 0.4804, 0.6641], ["Sr", 0.9929, 0.0692, 0.4682], ["O", 0.7273, 0.9016, 0.459], ["O", 0.9663, 0.2606, 0.4336], ["O", 0.5538, 0.6314, 0.7034], ["Zr", 0.3887, 0.2694, 0.8421], ["O", 0.3639, 0.7972, 0.3419], ["O", 0.5919, 0.3388, 0.2979], ["O", 0.1395, 0.3448, 0.2828], ["O", 0.2297, 0.3286, 0.8552], ["O", 0.751, 0.7325, 0.8019], ["O", 0.7109, 0.4967, 0.7419], ["O", 0.481, 0.1887, 0.6533], ["O", 0.0614, 0.9053, 0.4302], ["O", 0.8568, 0.0907, 0.5476], ["O", 0.9795, 0.0542, 0.7212], ["O", 0.5318, 0.9097, 0.5313], ["O", 0.5243, 0.3633, 0.4369], ["Sr", 0.7992, 0.2043, 0.8593], ["Zr", 0.8562, 0.1492, 0.731], ["Sr", 0.7067, 0.5777, 0.2753], ["O", 0.8202, 0.5383, 0.624], ["O", 0.5217, 0.1669, 0.8317], ["Sr", 0.8445, 0.7772, 0.7067], ["Zr", 0.6933, 0.066, 0.4919], ["O", 0.4632, 0.6551, 0.8072], ["O", 0.0255, 0.7988, 0.8587], ["O", 0.8447, 0.3043, 0.7702], ["Sr", 0.665, 0.253, 0.2288], ["Sr", 0.5063, 0.8218, 0.7318], ["H", 0.6025, 0.7396, 0.2233], ["H", 0.4204, 0.4806, 0.2042], ["H", 0.0585, 0.0399, 0.2156], ["H", 0.948, 0.1975, 0.2018], ["H", 0.168, 0.2793, 0.8841], ["H", 0.9287, 0.0496, 0.9246], ["H", 0.0056, 0.5084, 0.9047], ["H", 0.0651, 0.8193, 0.8932]]}, "definitions": "The barrier for holes is the channel's valence edge less the insulator's, and that for electrons is the insulator's conduction edge less the channel's. By our own rule, the glass's valence edge passes over one filled level for every 20 anions, which in oxides usually puts it 0.2 to 0.7 eV under the highest, and with nitrogen can put it further. Its conduction edge passes over up to as many empty levels that are spread over fewer than ten atoms.", "run_times": ["r²SCAN and HSE06 on the channel in our DFT code, 2 runs (3 to 12 atoms): 22 to 28 s each on 16 vCPUs (AMD EPYC, Intel Xeon).", "melt, quench and vibrations of the glass with PET-MAD, 6 runs (99 atoms): 1,698 to 3,676 s each on 4 vCPUs (AMD EPYC).", "r²SCAN relaxation of the glass in our DFT code, 6 runs (99 atoms): 137 to 946 s each on 16 vCPUs (AMD EPYC, Intel Xeon).", "levels of the glass in our DFT code, once with HSE06 and twice with dielectric-dependent PBE0, 6 runs (99 atoms): 280 to 644 s each on 16 vCPUs (AMD EPYC, Intel Xeon).", "melt and quench of the film with PET-MAD, 16 runs (120 atoms): 625 to 4,192 s each on 4 vCPUs (AMD EPYC, Intel Xeon).", "relaxation of the sheet on the film with PET-MAD and D3, 16 runs (156 atoms): 292 to 916 s each on 4 vCPUs (AMD EPYC).", "r²SCAN+rVV10 relaxation of the stack in our DFT code, 15 runs (156 atoms): 89 to 146 s each on 16 vCPUs (AMD EPYC, Intel Xeon).", "r²SCAN+rVV10 relaxation of the stack in our DFT code, with no result as it stopped with an error, 2 runs: 159 to 172 s each on 16 vCPUs (AMD EPYC)."]}